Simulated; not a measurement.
{"formula": "Mn2CoAl", "space_group": "F-43m", "property": "dilute substitutional solute", "of": {"solute": "Pd"}, "method": {"name": "r²SCAN supercell, relaxed in a fixed cell and corrected for its strain", "program": "dft", "known_error": "In pure non-magnetic metals, plain r²SCAN missed 22 measured heats of solution by 0.13 eV on average and up to 0.5, 32 changes of volume by 0.6 Å³ and up to 3.8, with transition metals' the worst, and 18 bindings with a vacancy by 0.07 eV and up to 0.2, and all three heats at saturation were 0.3 to 0.7 eV too high; no compound was checked; no magnet was checked in this functional."}, "notes": ["One atom of Pd took the place of one of Mn or Co or Al in a ferrimagnetic supercell of 64 atoms that repeats every 10.1 Å, and the atoms were relaxed in the fixed cell. Each of four unlike sites was calculated.", "An element's sites are numbered in the order in which the structure lists them.", "The remaining notes are on the crystal's structure and ground state.", "A real form can lie above another if it is made at high pressure or temperature. DFT can also misrank two forms, as r²SCAN puts rutile above anatase, and hcp Co above bcc.", "r²SCAN puts the magnetic metals Cr, Fe and Co too low in energy beside many of their compounds, so one that has been made can seem unstable, most of all where that element is among its competing phases.", "r²SCAN can give a metal moments that are too large, or that the real one lacks, and can choose the wrong order.", "r²SCAN's large moments on Mn made several metals' volumes over 5% too large in our tests."], "caution": "The crystal's structure or ground state is in some doubt; see the notes after the results.", "values": {"replaces": "Mn", "site": ["Mn", "4a", 0, 0, 0], "heat_of_solution_from_its_element_eV": -0.75, "chemical_potential_of_the_replaced_atom_for_that_heat_from_its_element_eV": -0.08, "heat_of_solution_at_saturation_eV": 0.54, "change_of_volume_Å3_per_solute_atom": 6.1, "solute_moment_μB": 0.3}, "structure": {"cell": {"a": 5.838}, "sites": [["Mn", "4a", 0, 0, 0], ["Mn", "4c", 0.25, 0.25, 0.25], ["Co", "4b", 0.5, 0.5, 0.5], ["Al", "4d", 0.75, 0.75, 0.75]], "relaxed_in": "r²SCAN", "starting_structure": "a calculated one from the Materials Project"}, "ground_state": {"method": "r²SCAN", "program": "dft", "energy_above_hull_meV_per_atom": 29, "magnetic_order": "ferrimagnetic"}, "notes_on_the_results": {"notes": ["Its heat of solution on Mn1 is −0.75 eV, counted from fcc Pd (space group Fm-3m, ferromagnetic in r²SCAN, unlike the real metal; the moments lower that metal by about 10 meV per Pd atom), so dissolving it gives off heat. By these energies the host lies above a mixture of other phases, and so can't grow in equilibrium. The conditions that those would set stand in for its growth, with a chemical potential, counted from the element at 0 K, of −0.08 eV for Mn. The heat would be −0.74 eV on Co, 0.55 eV on Mn2 and 0.72 eV on Al. At saturation the heat on Mn1 is 0.54 eV, with chemical potentials, counted from the elements at 0 K, of −1.29 eV for Pd and −0.08 eV for Mn, in equilibrium with solid MnAl from the Materials Project and solid PdAl from the Materials Project. The higher the heat at saturation, the less dissolves. The host lies 23 meV per atom above its competing phases of other formulas, and is taken as level with them for the chemical potentials, which is a convention: setting them by the host and some of those phases could move a heat by many times that much.", "With the Pd on Mn1, relaxing moves the nearest atoms: 4 Mn by 0.07 Å outwards; 4 Al by 0.03 Å inwards; 6 Co by 0.02 Å outwards. The Pd stays on the site, and as nearest neighbours has 4 Al at 2.49 Å, 4 Mn at 2.60 Å and 6 Co at 2.94 Å. By the cell's stress and the host's bulk modulus, each atom of Pd would swell the crystal by 6.1 Å³, or 49% of a mean atom's volume. The Pd has a moment of 0.31 μB, along the host's. It changes the crystal's net moment by +3.10 μB.", "On Co the Pd would change the volume by +10.8 Å³, has next to no moment, and has 4 Al at 2.58 Å and 10 Mn at 2.61 to 2.94 Å. On Mn2 it would change the volume by +10.5 Å³, has a moment of 0.19 μB against the host's, and has 4 Co at 2.57 Å, 4 Mn at 2.61 Å and 6 Al at 2.91 Å. On Al it would change the volume by +11.1 Å³, has a moment of 0.16 μB against the host's, and has 10 Mn at 2.55 to 2.91 Å and 4 Co at 2.58 Å.", "No site between the atoms was calculated. Each cell was relaxed again after the Pd had been pushed 0.3 Å off its place, so that no symmetry could hold it. That gained no more than 0.02 eV. A lower form may still have been missed. Zero-point motion and the entropy of vibrations are left out.", "The remaining notes are on the crystal's structure and ground state.", "The crystal lies 29 meV per atom above another structure of this formula, one from our own calculations in space group Fm-3m."]}, "run_times": {"this_property": ["Choice of a supercell: 2 s on 16 vCPUs (Intel Xeon).", "r²SCAN single point, 3 runs (4 atoms, 3,456 k-points, spin-polarised): 8 to 15 s each on 4 vCPUs, summing to 37 s.", "r²SCAN single point, 12 runs (64 atoms, spin-polarised): from 28 s (3×3×3 k-mesh) to 2.6 min (6×6×6 k-mesh) on 16 vCPUs (AMD EPYC), summing to 12 min.", "r²SCAN relaxation in a fixed cell, 12 runs (64 atoms, 3×3×3 k-mesh, spin-polarised): from 29 s (4 steps) to 4.2 min (5 steps) on 16 vCPUs (AMD EPYC), summing to 20 min.", "Together these used 8.5 vCPU-hours.", "Its runs, timed or not, include those on the perfect crystal, but not any shared ones behind its elements' energies and its competing phases."]}}